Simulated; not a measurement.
{"formula": "ScAlTeO6", "space_group": "P-31c", "property": "surface energy and band edges", "of": {"face": "(0 0 0 1)", "termination": "half a plane of Sc, with 3 O at 1.25 Å beneath it as cut"}, "method": {"name": "r²SCAN on a slab, with HSE06 for the band edges that are marked so", "program": "dft", "known_error": "In our tests on ten faces, ionisation energies were on average 0.4 eV off in HSE06 and 0.8 in r²SCAN, and up to 1.1 and 1.7 too low (MgO), and seven faces' affinities 0.3 and 0.4 eV off on average, and up to 0.9 and 1.2; the surface energy is untested."}, "notes": ["The band edges are the crystal's own, and leave out the face's states in the gap.", "The cut leaves half of one plane on each side, and a face that ends in a whole plane can have very different values.", "The cut breaks 14.1 Sc–O (2.15 Å) bonds per nm², for the two new faces together.", "The slab is bare and stoichiometric. A learned potential (PET-OMat) chose its cut and starting positions, from which r²SCAN relaxed it, with its middle held. A reconstruction may have been missed.", "The values leave out spin–orbit coupling.", "The remaining notes are on the crystal's structure and ground state.", "The gap in r²SCAN is typically 20 to 30% too narrow, by our tests."], "caution": "Some of these results are doubtful; see the notes after them.", "structure": {"cell": {"a": 4.957, "c": 9.149}, "sites": [["Sc", "2b", 0, 0, 0], ["Al", "2c", "1/3", "2/3", 0.25], ["Te", "2d", "2/3", "1/3", 0.25], ["O", "12i", 0.0026, 0.355, 0.1361]], "relaxed_in": "r²SCAN", "starting_structure": "a calculated one from the Alexandria database", "slab": {"atoms": 108, "thickness_A": 27.4, "surface_cell": {"a": 4.96, "b": 8.59, "gamma": 90.0}}}, "values": {"surface_energy_J_per_m2": 1.5, "ionisation_energy_eV": 8.92, "electron_affinity_eV": 4.91, "ionisation_energy_hse06_eV": 9.8, "electron_affinity_hse06_eV": 4.51, "gap_at_face_eV": 3.27, "filled_surface_states_above_valence_top_eV": 0.73, "tensile_surface_stress_averaged_over_directions_N_per_m": -5.9, "outer_atoms_move_out_from_slab_middle_A": {"Sc": -1.42}}, "ground_state": {"method": "r²SCAN", "program": "dft", "energy_above_hull_meV_per_atom": 24, "magnetic_order": "none"}, "notes_on_the_results": {"notes": ["Relaxing moves Sc atoms by up to 1.4 Å, so the values are of a face that has rearranged, and may no longer end as it was cut."]}, "run_times": {"this_property": ["The learned potential PET-OMat, first guess at the structure, which DFT may not use (18 atoms): 8 s on 4 vCPUs (AMD EPYC).", "The learned potential PET-OMat, screening and relaxations of candidate slabs, 3 runs (at most 128 atoms): from 1.9 min (1 face) to 8.1 min (14 faces) on 16 vCPUs (AMD EPYC), summing to 14 min.", "r²SCAN relaxation in a fixed cell, 6 runs (cell with vacuum): from 46 s (72 atoms, 8 k-points, 8 steps) to 2.1 min (180 atoms, 4 k-points, 6 steps) on 16 vCPUs (Intel Xeon), summing to 8.8 min.", "r²SCAN single point, 11 runs: from 8 s (36 atoms, 45 k-points) to 1.8 min (180 atoms, 6 k-points, cell with vacuum) on 16 vCPUs (Intel Xeon), summing to 7.5 min.", "r²SCAN single point (18 atoms, 80 k-points): 35 s on 4 vCPUs (Intel Xeon).", "r²SCAN single point with band energies, 3 runs (cell with vacuum): from 2.0 min (108 atoms, 15 k-points, bands at 29 k-points) to 3.8 min (180 atoms, 6 k-points, bands at 14 k-points) on 16 vCPUs (Intel Xeon), summing to 8.0 min.", "r²SCAN single point with band energies, 2 runs (18 atoms, bands at 1 k-point): 6 s (32 k-points) and 6 s (48 k-points) on 4 vCPUs (Intel Xeon).", "HSE06 single point with band energies (18 atoms, 32 k-points, bands at 3 k-points): 28 s on 16 vCPUs (AMD EPYC).", "HSE06 single point, 3 runs (cell with vacuum): from 91 s (72 atoms, 3 k-points) to 8.0 min (108 atoms, 4 k-points) on 16 vCPUs (Intel Xeon), summing to 14 min.", "Together these used 14 vCPU-hours.", "These runs were for 3 cuts of its faces together."]}}